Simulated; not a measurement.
{"formula": "CsInS2", "space_group": "C2/c", "property": "Bader charges", "method": {"name": "r²SCAN+rVV10, with Bader's analysis of the density", "program": "our DFT code", "known_error": "In our tests on over 100 crystals, our DFT code's and VASP's mean charges of an element differed by 0.01 e in the median, and by about 0.3 e at most, in perchlorates, where our DFT code's match a calculation with all the electrons."}, "notes": ["A Bader charge is not an oxidation state: in a salt it's usually smaller, and in an alloy it also counts how the atoms share the space.", "Our own script averages the atoms' charges, and gives any maximum of the density on a bond between two like atoms of a non-metal or metalloid to those atoms.", "The remaining notes are on the crystal's structure and ground state.", "The gap in r²SCAN+rVV10 is typically 20 to 30% too narrow, by our tests."], "caution": "The crystal's structure or ground state is in some doubt; see the notes after the results.", "values": {"mean_charges_e": {"Cs": 0.82, "In": 1.31, "S": -1.07}, "mean_basin_volumes_Å3": {"Cs": 37.4, "In": 18.9, "S": 34.8}}, "structure": {"cell": {"a": 11.171, "b": 11.171, "c": 16.389, "beta": 99.84}, "sites": [["Cs", "8f", 0.036, 0.1875, 0.3925], ["Cs", "8f", 0.2143, 0.4379, 0.1072], ["In", "8f", 0.103, 0.1881, 0.665], ["In", "8f", 0.1455, 0.4365, 0.8352], ["S", "4e", 0, 0.4291, 0.25], ["S", "4e", 0, 0.9462, 0.25], ["S", "8f", 0.0446, 0.3123, 0.9286], ["S", "8f", 0.2058, 0.0625, 0.573], ["S", "8f", 0.2414, 0.1877, 0.2498]], "relaxed_in": "r²SCAN+rVV10", "starting_structure": "a calculated one from the Materials Project"}, "ground_state": {"method": "r²SCAN+rVV10", "program": "our DFT code", "energy_above_hull_meV_per_atom": 0, "magnetic_order": "none"}, "notes_on_the_results": {"notes": ["The remaining notes are on the crystal's structure and ground state.", "Only estimates put some other structures of this formula higher, so one may still be lower. They rest partly on a stored DFT result in our DFT code's r²SCAN+rVV10, and partly on a structure that a learned potential relaxed, and DFT didn't."]}, "run_times": {"this_property": ["Our DFT code, r²SCAN+rVV10 single point with Bader charges (32 atoms, 48 k-points): 33 s on 16 vCPUs (AMD EPYC)."]}}